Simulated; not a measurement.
{"formula": "AgAlP2O7", "space_group": "P2_1/c", "property": "spin–orbit splittings at the band edges", "method": {"name": "r²SCAN with spin–orbit coupling", "program": "dft", "known_error": "In our tests on 11 semiconductors with no atom heavier than tellurium, r²SCAN's split-off energies were typically 5% under the measured ones (in Carrier and Wei, arXiv:cond-mat/0403409), while its gaps are usually too narrow, and its spin splittings have had only one test against measurement (Sakano et al., arXiv:1205.3005)."}, "notes": ["The bands, and so the gap, were made self-consistent with spin–orbit coupling, with no atom moved.", "The crystal has an inversion, which with time reversal keeps every level twofold, so no band's spins are split.", "Coordinates of k are in the reciprocal axes of the conventional cell.", "The remaining notes are on the crystal's structure and ground state.", "r²SCAN puts Cu's and Ag's filled d levels too high, so such a compound's gap is typically 0.8 to 1.5 eV too narrow, and can close."], "structure": {"cell": {"a": 7.235, "b": 7.816, "c": 9.33, "beta": 111.81}, "sites": [["Ag", "4e", 0.1992, 0.0278, 0.1809], ["Al", "4e", 0.2389, 0.0089, 0.7508], ["P", "4e", 0.1726, 0.7036, 0.9524], ["P", "4e", 0.4253, 0.2461, 0.0478], ["O", "4e", 0.0258, 0.5834, 0.84], ["O", "4e", 0.148, 0.61, 0.3976], ["O", "4e", 0.1812, 0.688, 0.1164], ["O", "4e", 0.3058, 0.201, 0.8815], ["O", "4e", 0.3132, 0.1339, 0.6117], ["O", "4e", 0.3831, 0.6458, 0.9466], ["O", "4e", 0.4965, 0.5874, 0.3517]], "relaxed_in": "r²SCAN", "starting_structure": "a guess, made by putting other elements into another crystal's structure, and relaxing or resizing it with learned potentials"}, "values": {"r²SCAN_gap_without_the_coupling_eV": 3.93, "r²SCAN_gap_with_the_coupling_eV": 3.85, "valence_top_at": "zone-boundary point k = (0.5, 0.5, −0.5)", "conduction_bottom_at": "Γ", "valence_spin_splitting_meV": 0, "valence_spin_splitting_coefficient_α_eV_Å": 0, "conduction_spin_splitting_meV": 0, "conduction_spin_splitting_coefficient_α_eV_Å": 0}, "ground_state": {"method": "r²SCAN", "program": "dft", "energy_above_hull_meV_per_atom": 0, "magnetic_order": "none"}, "notes_on_the_results": {"notes": ["Without the coupling, neither edge is a threefold level that lies clear of the other bands, so no split-off energy is given."]}, "run_times": {"this_property": ["r²SCAN+SOC single point with band energies (44 atoms, 24 k-points, with a search for the band edges over many further k-points): 39 s on 16 vCPUs (AMD EPYC)."]}}